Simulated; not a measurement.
{"formula": "GaMo4S8", "space_group": "F-43m", "property": "Bader charges", "method": {"name": "r²SCAN, with Bader's analysis of the density", "program": "our DFT code", "known_error": "In our tests on over 100 crystals, our DFT code's and VASP's mean charges of an element differed by 0.01 e in the median, and by about 0.3 e at most, in perchlorates, where our DFT code's match a calculation with all the electrons."}, "notes": ["Sites are numbered by element in the order of the structure's list, and are given only where an element's atoms differ by 0.05 e or more.", "A Bader charge is not an oxidation state: in a salt it's usually smaller, and in an alloy it also counts how the atoms share the space.", "Our own script averages the atoms' charges, and gives any maximum of the density on a bond between two like atoms of a non-metal or metalloid to those atoms.", "The remaining notes are on the crystal's structure and ground state.", "r²SCAN can choose the wrong magnetic order, or give one to a crystal that really has none."], "caution": "The crystal's structure or ground state is in some doubt; see the notes after the results.", "values": {"mean_charges_e": {"Ga": 1.31, "Mo": 1.28, "S": -0.8}, "charges_of_unlike_sites_e": {"S1": -0.91, "S2": -0.7}, "mean_basin_volumes_Å3": {"Ga": 12.6, "Mo": 12.8, "S": 21.3}}, "structure": {"cell": {"a": 9.791}, "sites": [["Ga", "4a", 0, 0, 0], ["Mo", "16e", 0.3984, 0.3984, 0.3984], ["S", "16e", 0.135, 0.135, 0.135], ["S", "16e", 0.6331, 0.6331, 0.6331]], "relaxed_in": "r²SCAN", "starting_structure": "a measured one from the Crystallography Open Database"}, "ground_state": {"method": "r²SCAN", "program": "our DFT code", "energy_above_hull_meV_per_atom": 0, "magnetic_order": "ferromagnetic", "kind_of_order_is_decided_in_this_method": false}, "notes_on_the_results": {"notes": ["The remaining notes are on the crystal's structure and ground state.", "The magnetic order is undecided, since the lowest states are too close to rank with confidence.", "A distortion to a lower symmetry strains the crystal by up to 1.2% and shifts atoms by up to 0.05 Å, which is averaged out in the structure that is given.", "In r²SCAN, a gap as narrow as this crystal's is often half the real one, or less."]}, "run_times": {"this_property": ["Our DFT code, r²SCAN single point with Bader charges (13 atoms, 243 k-points, spin-polarised): 16 s on 16 vCPUs (AMD EPYC)."]}}